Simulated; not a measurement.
{"material": "bilayer MnSe₂", "family": "van der Waals bilayers", "design": {"layer": "MnSe2"}, "joint": "bilayer MnSe₂", "method": "Two layers in vacuum, at 0 K, with their atoms and lattice relaxed in r²SCAN+rVV10 (PAW, 500 eV, and 700 eV for the lattice). They are also pressed up to 1.2 Å closer and relaxed again, and the lower minimum is kept. Stiffnesses are those between the layers' centres of mass, with each plane of atoms free to move as a whole, and that for shear is the mean of two directions. The parted layers keep the joint's lattice. Where a crystal has two unlike gaps that alternate, only one is calculated. Band gaps are found on a k-mesh, where any spin–orbit shift is r²SCAN's, and any shift to HSE06 is interpolated from a mesh that may be coarser. Energies and forces have no spin–orbit coupling or dipole correction. No other stacking, magnetic order or charge-density wave is sought.", "check_against_measurements": {"summary": "Against the shear modes of few-layer graphene, hBN and 18 stacks of chalcogenides, measured by Raman scattering or pump and probe, the mean shear stiffness was 38% off in a change between two of them, and it met the check's bar only without Bi₂Te₃ (Zhao et al., 2014), which had been set aside beforehand. It was too low in every case, and by 26 to 62% in the tellurides, among them MnBi₂Te₄ (Bartram et al., 2022), the only magnet or ternary, and one crystal's softer direction was threefold off (Froehlicher et al., 2017). Against breathing modes the normal stiffness was too low in 17 of 20 crystals, and most of its error is from Bi₂Te₃ and MnBi₂Te₄, whose measurements others contradict. The gap was 0.15 Å wider on average than 26 bulk crystals' (Crystallography Open Database), or 0.08 Å without the four whose outermost atoms are pnictogens. The work of separation missed its bar, and at 0.19 J/m² off in a change did no better than predicting none.", "properties": {"shear stiffness": {"bar": "met", "least_change_taken_as_resolved": "40%"}, "normal stiffness": {"bar": "missed, with an error in a change of 76% on all 20 crystals, against a bar of 28%, and 104% for predicting no change", "least_change_taken_as_resolved": "80%"}, "gap between the layers": {"bar": "missed, with an error in a change of 0.33 Å, against a bar of 0.15, and 0.64 for predicting no change", "least_change_taken_as_resolved": "0.35 Å"}}, "failed": {"work of separation": "an error in a change of 0.19 J/m², against a bar of 0.10 and 0.19 for predicting no change"}}, "start": "The layers began as they lie in a library's structure of the crystal, which a learned potential had relaxed. The library doesn't list that structure as measured. Their gap began at 3.56 Å. Once relaxed, they were pressed 1.2 Å closer and relaxed again, which led to the same energy, within 0.002 J/m².", "spins": "The spins began parallel. The cell's moment is 6.00 μB.", "k_mesh": [18, 18], "values": {"normal_stiffness_GPa_per_nm": 49.1, "breathing_mode_per_cm": 29.1, "breathing_mode_share_of_rigid_motion": 1.0, "shear_stiffness_GPa_per_nm": 15.0, "shear_modes_per_cm": [16.1, 16.1], "gap_between_outermost_nuclei_angstrom": 3.112, "nearest_atoms": "Se–Se", "nearest_distance_angstrom": 3.72, "work_of_separation_J_per_m2": 0.304, "rigid_pull_angstrom_and_J_per_m2": [[-0.3695, 0.0329], [-0.1895, 0.0094], [-0.0095, 0.0], [0.1705, 0.0065], [0.3505, 0.0232], [0.5305, 0.0456], [0.7105, 0.0702], [0.8905, 0.095], [1.0705, 0.1187]], "one_layer_as_it_lies_in_the_joint": {"method": "HSE06 without spin–orbit coupling", "band_gap_eV": 0}, "bilayer": {"method": "HSE06 without spin–orbit coupling", "band_gap_eV": 0}}, "structure_before_relaxing": {"lattice_angstrom": [[3.5065, 0.0, 0.0], [-1.7533, 3.0367, 0.0], [0.0, 0.0, 25.92]], "symbols": ["Mn", "Se", "Se", "Mn", "Se", "Se"], "positions_angstrom": [[0.0, 0.0, 9.757], [1.753, 1.012, 8.336], [0.0, 2.024, 11.178], [0.0, 0.0, 16.163], [1.753, 1.012, 14.742], [0.0, 2.024, 17.584]], "layer": [0, 0, 0, 1, 1, 1]}, "structure": {"lattice_angstrom": [[3.535, 0.0, 0.0], [-1.7675, 3.0614, 0.0], [0.0, 0.0, 25.92]], "symbols": ["Mn", "Se", "Se", "Mn", "Se", "Se"], "positions_angstrom": [[0.0, 0.0, 10.007], [1.767, 1.02, 8.599], [0.0, 2.041, 11.409], [0.0, 0.0, 15.923], [1.767, 1.02, 14.521], [0.0, 2.041, 17.33]], "layer": [0, 0, 0, 1, 1, 1]}, "run_times": ["r²SCAN+rVV10 relaxation of the lattice in the DFT code, 2 runs (6 atoms): 81 to 147 s each on 16 vCPUs (AMD EPYC).", "r²SCAN+rVV10 relaxation, 3 runs (3 to 6 atoms): 13 to 46 s each on 16 vCPUs (AMD EPYC).", "r²SCAN+rVV10 single points, 13 runs (6 atoms): 18 to 236 s each on 16 vCPUs (AMD EPYC, Intel Xeon).", "r²SCAN+rVV10 band edges, 4 runs (3 to 6 atoms): 7 to 18 s each on 16 vCPUs (AMD EPYC, Intel Xeon).", "HSE06 band edges, 2 runs (3 to 6 atoms): 97 to 171 s each on 16 vCPUs (Intel Xeon)."]}